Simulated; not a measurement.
{"formula": "W2Si", "space_group": "Fddd", "property": "orbital make-up of the electronic states", "method": {"name": "r²SCAN, with Löwdin's projections of the states", "program": "our DFT code", "known_error": "In our tests on 61 crystals, our DFT code and VASP agreed within 0.05 eV on a centre and 1 point on a share nine times in ten, but another choice of orbitals often changes a share by 10 to 60% of itself, and typically moves a centre by 0.1 eV, or by 0.3 for an early metal's d and 0.7 for a metal's p."}, "notes": ["Our DFT code projects the states on free atoms' orbitals, made orthogonal by Löwdin's method, and our own script averages over energy, so counts and shares are approximate.", "A shell's centre is the mean energy of the middle 80% of its filled states, over all its element's atoms, and its marks are the means around their 10% and 90% points. Its count includes its share of the bonds, so a formally empty shell has one too.", "Energies are from the Fermi level, and states are counted down to −17 eV. A shell may have gaps between its marks, so its centre is a mean and needn't be a level. Weight in a distant band can pull a mark far out, and the centre too.", "Densities of states are of both spins, and are converged to about 5%, except beside narrow peaks and in dips. Those at the Fermi level are averaged over about 0.1 eV, so beside a steep edge they take in its tail.", "The rest of the states lies in shells that aren't named, such as most elements' outer s, or in no orbital, as between the atoms. Most metals' empty p shells aren't projected on, so their neighbours' counts and shares take in part of that weight.", "These states are calculated without spin–orbit coupling, which would split W 5d."], "values": {"filled_shells": {"W 5d": {"electrons_per_atom": 5.1, "centre_eV": -3.18, "lower_mark_eV": -6.4, "upper_mark_eV": -0.8}, "Si 3p": {"electrons_per_atom": 2.8, "centre_eV": -5.49, "lower_mark_eV": -9.4, "upper_mark_eV": -2.8}}, "states_at_the_fermi_level_per_eV_per_atom": 0.39, "mean_states_per_eV_per_atom_in_ranges_from_the_fermi_level": {"−1.5 to 0 eV": 0.55, "−0.3 to 0 eV": 0.44, "0 to 0.3 eV": 0.43, "0 to 1.5 eV": 0.57}, "shares_at_the_fermi_level_percent": {"W 5d": 91, "Si 3p": 4, "the rest": 6}, "states_at_the_fermi_level_per_eV_per_atom_of_its_element": {"W 5d": 0.53, "Si 3p": 0.043}}, "structure": {"origin_choice": 2, "cell": {"a": 4.86, "b": 8.455, "c": 16.826}, "sites": [["W", "16f", 0.125, 0.2962, 0.125], ["W", "16g", 0.125, 0.125, 0.5453], ["Si", "16g", 0.125, 0.125, 0.001]], "relaxed_in": "r²SCAN", "starting_structure": "a calculated one from the Open Quantum Materials Database"}, "ground_state": {"method": "r²SCAN", "program": "our DFT code", "energy_above_hull_meV_per_atom": 0, "magnetic_order": "none"}, "notes_on_the_results": {"notes": ["Within 1.5 eV of the Fermi level the density of states, per eV and atom and averaged over about 0.1 eV, is highest (0.86) at the upper end of that range. Within 1.5 eV of the Fermi level it is lowest (0.38) at +0.05 eV."]}, "run_times": {"this_property": ["Our DFT code, r²SCAN single point with density of states (12 atoms, 9×9×9 k-mesh, 16×16×16 k-mesh for the density of states): 37 s on 16 vCPUs (AMD EPYC)."]}}